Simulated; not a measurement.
{"formula": "K2PbI4", "space_group": "Cmmm", "property": "spin–orbit splittings at the band edges", "method": {"name": "r²SCAN with spin–orbit coupling", "program": "dft", "known_error": "In our tests on 11 semiconductors with no atom heavier than tellurium, r²SCAN's split-off energies were typically 5% under the measured ones (in Carrier and Wei, arXiv:cond-mat/0403409), while its gaps are usually too narrow, and its spin splittings have had only one test against measurement (Sakano et al., arXiv:1205.3005)."}, "notes": ["The bands, and so the gap, were made self-consistent with spin–orbit coupling, with no atom moved.", "The crystal has an inversion, which with time reversal keeps every level twofold, so no band's spins are split.", "Coordinates of k are in the reciprocal axes of the conventional cell.", "The remaining notes are on the crystal's structure and ground state.", "Without spin–orbit coupling, the gap in r²SCAN+rVV10 of a halide of Tl or Pb is typically about 10% too narrow.", "With spin–orbit coupling a gap in r²SCAN+rVV10 is usually too narrow, so it needn't be nearer the real one than the gap without."], "values": {"r²SCAN_gap_without_the_coupling_eV": 3.32, "r²SCAN_gap_with_the_coupling_eV": 2.65, "valence_top_at": "near k = (0, 0, 0.42)", "conduction_bottom_at": "Γ", "valence_spin_splitting_meV": 0, "valence_spin_splitting_coefficient_α_eV_Å": 0, "conduction_spin_splitting_meV": 0, "conduction_spin_splitting_coefficient_α_eV_Å": 0}, "structure": {"cell": {"a": 10.011, "b": 13.848, "c": 4.739}, "sites": [["K", "4e", 0.25, 0.25, 0], ["Pb", "2c", 0.5, 0, 0.5], ["I", "4g", 0.2752, 0, 0], ["I", "4j", 0, 0.2656, 0.5]], "relaxed_in": "r²SCAN+rVV10", "starting_structure": "a calculated one from the Alexandria database"}, "ground_state": {"method": "r²SCAN+rVV10", "program": "dft", "energy_above_hull_meV_per_atom": 18, "magnetic_order": "none"}, "notes_on_the_results": {"notes": ["Without the coupling, the conduction edge at the zone-boundary point k = (0.5, 0.5, 0) has three levels within 1.02 eV. With it, the second pair of levels there lies 1.38 eV higher than the first, and the third 1.89 eV higher. The closest fit to one threefold level has a split-off energy of 1.39 eV. That doesn't count as a value, since levels so far apart may be unrelated, and fit by chance.", "Without the coupling, the valence edge isn't a threefold level that lies clear of the other bands, so it gets no split-off energy.", "The remaining notes are on the crystal's structure and ground state.", "Another structure of this formula, one built by analogy with a form of Rb₂PbI₄, in space group Pbam, lies 16 meV per atom below the crystal."]}, "run_times": {"this_property": ["r²SCAN single point, 2 runs (7 atoms): 12 s (32 k-points) and 17 s (120 k-points) on 4 vCPUs (Intel Xeon).", "r²SCAN single point with band energies, 2 runs (7 atoms, 32 k-points): 23 s (bands at 47 k-points) and 25 s (bands at 59 k-points) on 4 vCPUs (Intel Xeon).", "r²SCAN+SOC single point with band energies (7 atoms, 32 k-points, with a search for the band edges over many further k-points): 7 s on 16 vCPUs (Intel Xeon).", "Together these used 7.0 vCPU-minutes."]}}